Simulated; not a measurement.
{"material": "amorphous Al₀.₉Si₀.₁O₁.₅₅ on GaAs", "family": "amorphous insulators on silicon, germanium and other cubic channels", "design": {"channel": "GaAs", "host": "Al", "guest": "Si", "share": 0.1, "nitrogen": 0}, "what": "one periodic stack of amorphous Al₀.₉Si₀.₁O₁.₅₅ and GaAs(001), with two interfaces", "formula": "Al54Ga48As40O105Si6", "method": "A stack is periodic, with two abrupt interfaces on GaAs(001), and has no native oxide, interlayer, hydrogen or fixed charge. Both of the channel's faces end in Ga. The insulator has just enough extra anions to take the electrons of the faces' cut bonds. The insulator was melted and quenched between the faces by the learned potential PET-MAD, with every mass set to 25 u, under restraints that keep the channel whole, its back bonds free of anions, the anions apart and the film unpolarised. Then r²SCAN relaxed it for up to about eight steps at one k-point, with the channel's inner planes held, and lined up the two sides by the potentials at their atoms. The insulator's edges are medians over 6 cells of the glass alone, which PET-MAD quenched and r²SCAN relaxed. They are from PBE0 with 1/ε∞ of exact exchange, in one snapshot of PET-MAD's zero-point and 300 K vibrations. The channel's edges are HSE06's at r²SCAN's lattice, with the valence edge raised as spin–orbit coupling raises r²SCAN's. The code is our DFT code, but for the channel's lattice and spin–orbit shift and the glass's ε∞, which are VASP's.", "check_against_measurements": {"summary": "This method failed its check, against internal photoemission from one group on 12 channels and photoemission from seven groups on silicon. Between channels, a change in the insulator's conduction edge over the channel's valence edge was 0.68 eV off (root mean square), where 0.5 was allowed and predicting no change gives 0.70. A change of insulator was 0.69 eV off for electrons, against 0.64, and 0.87 for holes, against 0.92. Without silica, both were about twice as far off as predicting no change. Against internal photoemission, the conduction edges of insulators other than silica lay 0.5 eV too low on silicon, on average, and 0.5 eV too high on germanium. Barriers for holes were 0.7 eV too high on average, and Al₂O₃'s and HfO₂'s on silicon 0.9 to 2.3 eV too high. Nine of the alloy channels weren't compared, SiGe among them. The channel's gap, which the barrier for electrons subtracts, is unchecked, as are the density, the permittivity and the bonds.", "properties": {}}, "caveats": ["The potential feels no long-range field, and it sets where the ions near the interface end up, and so the interface's dipole. Melting eight pairs again in r²SCAN moved their mean barriers by up to 0.7 eV, and the standard errors leave that out.", "A stack has a gap if r²SCAN gives it over 0.3 eV at its one k-point. The others are averaged in, and the mean is unsound if they are the majority.", "By our own rule, a cell is partly crystallised if its cations' strongest Bragg peak is over half a perfect crystal's. Glassy ones have 0.15 to 0.4 of it, and some lie between.", "The hybrid's gaps of these glasses can miss those of real films by about 2 eV either way. Silica's is 9.9 eV against a measured 8.9 (Afanas'ev and Stesmans, 2000)."], "against_photoemission": "This very pair wasn't compared. In the check's Al₂O₃ on GaAs, the insulator's conduction edge over the channel's valence edge is 0.12 eV below one group's measured value, and the barrier for holes is 1.19 eV above what follows from that group's gap of the insulator. This design may miss by another amount.", "this_stack": {"electron_barrier_ev": 1.616, "hole_barrier_ev": 4.653, "r2scan_gap_at_one_k_point_ev": 1.586}, "mean_of_all_stacks": {"electron_barrier_ev": 2.33, "hole_barrier_ev": 3.939, "percent_with_a_gap": 100.0}, "partly_crystallised": false, "strongest_bragg_peak_of_the_cations": 0.186, "mean_atom_of_the_channel_faces": {"bonds_to_insulator_anions": 2.125, "bonds_to_insulator_cations": 0.375, "bonds_along_the_face": 0.0, "share_with_under_four_bonds": 0.0}, "largest_force_left_ev_angstrom": 0.064, "quench_ps": 13.8, "structure_from_learned_potential": {"lattice_angstrom": [[11.336, 0.0, 0.0], [0.0, 11.336, 0.0], [0.0, 0.0, 30.968]], "sites_fractional": [["Ga", 0.0162, 0.0279, 0.455], ["Ga", 0.2546, 0.2309, 0.4577], ["Ga", 0.0448, 0.5316, 0.4682], ["Ga", 0.2464, 0.7841, 0.4754], ["Ga", 0.4912, 0.9794, 0.4583], ["Ga", 0.7646, 0.2749, 0.4671], ["Ga", 0.5052, 0.517, 0.4443], ["Ga", 0.751, 0.7266, 0.4494], ["As", 0.1394, 0.3827, 0.4183], ["As", 0.3832, 0.1185, 0.4109], ["As", 0.1272, 0.877, 0.4173], ["As", 0.36, 0.6458, 0.4143], ["As", 0.6243, 0.367, 0.4085], ["As", 0.871, 0.1409, 0.4146], ["As", 0.637, 0.8805, 0.4139], ["As", 0.902, 0.6173, 0.413], ["Ga", 0.0053, 0.2583, 0.3687], ["Ga", 0.2505, 0.9991, 0.3666], ["Ga", 0.0048, 0.7525, 0.3669], ["Ga", 0.2561, 0.5072, 0.3678], ["Ga", 0.5018, 0.2511, 0.3644], ["Ga", 0.7552, 0.0084, 0.3672], ["Ga", 0.5011, 0.7506, 0.3681], ["Ga", 0.7506, 0.4974, 0.3675], ["As", 0.125, 0.125, 0.3203], ["As", 0.375, 0.375, 0.3203], ["As", 0.125, 0.625, 0.3203], ["As", 0.375, 0.875, 0.3203], ["As", 0.625, 0.125, 0.3203], ["As", 0.875, 0.375, 0.3203], ["As", 0.625, 0.625, 0.3203], ["As", 0.875, 0.875, 0.3203], ["Ga", 0.0, 0.0, 0.2746], ["Ga", 0.25, 0.25, 0.2746], ["Ga", 0.0, 0.5, 0.2746], ["Ga", 0.25, 0.75, 0.2746], ["Ga", 0.5, 0.0, 0.2746], ["Ga", 0.75, 0.25, 0.2746], ["Ga", 0.5, 0.5, 0.2746], ["Ga", 0.75, 0.75, 0.2746], ["As", 0.125, 0.375, 0.2288], ["As", 0.375, 0.125, 0.2288], ["As", 0.125, 0.875, 0.2288], ["As", 0.375, 0.625, 0.2288], ["As", 0.625, 0.375, 0.2288], ["As", 0.875, 0.125, 0.2288], ["As", 0.625, 0.875, 0.2288], ["As", 0.875, 0.625, 0.2288], ["Ga", 0.0, 0.25, 0.183], ["Ga", 0.25, 0.0, 0.183], ["Ga", 0.0, 0.75, 0.183], ["Ga", 0.25, 0.5, 0.183], ["Ga", 0.5, 0.25, 0.183], ["Ga", 0.75, 0.0, 0.183], ["Ga", 0.5, 0.75, 0.183], ["Ga", 0.75, 0.5, 0.183], ["As", 0.125, 0.125, 0.1373], ["As", 0.375, 0.375, 0.1373], ["As", 0.125, 0.625, 0.1373], ["As", 0.375, 0.875, 0.1373], ["As", 0.625, 0.125, 0.1373], ["As", 0.875, 0.375, 0.1373], ["As", 0.625, 0.625, 0.1373], ["As", 0.875, 0.875, 0.1373], ["Ga", 0.9977, 0.007, 0.0929], ["Ga", 0.2484, 0.2494, 0.0904], ["Ga", 0.0046, 0.505, 0.0891], ["Ga", 0.2538, 0.7446, 0.0905], ["Ga", 0.4964, 0.0061, 0.0906], ["Ga", 0.7481, 0.2514, 0.0926], ["Ga", 0.5008, 0.5038, 0.0904], ["Ga", 0.7534, 0.7448, 0.0902], ["As", 0.1419, 0.3844, 0.0434], ["As", 0.3764, 0.1373, 0.0405], ["As", 0.1291, 0.8825, 0.0513], ["As", 0.3822, 0.6277, 0.0391], ["As", 0.6287, 0.3796, 0.0478], ["As", 0.8879, 0.1468, 0.0471], ["As", 0.6182, 0.8735, 0.047], ["As", 0.888, 0.6349, 0.0419], ["Ga", 0.9917, 0.3014, 0.9972], ["Ga", 0.26, 0.9855, 0.0032], ["Ga", 0.0033, 0.7906, 0.9988], ["Ga", 0.2824, 0.4853, 0.99], ["Ga", 0.493, 0.2893, 0.997], ["Ga", 0.7707, 0.9958, 0.0165], ["Ga", 0.4775, 0.7822, 0.9933], ["Ga", 0.7686, 0.4884, 0.0022], ["O", 0.1851, 0.6697, 0.6743], ["O", 0.7889, 0.1136, 0.5697], ["O", 0.0039, 0.4836, 0.5246], ["O", 0.3489, 0.5091, 0.6668], ["O", 0.8735, 0.3899, 0.9765], ["Al", 0.0395, 0.5155, 0.8406], ["O", 0.2002, 0.0792, 0.6713], ["O", 0.0456, 0.3402, 0.754], ["O", 0.9569, 0.0294, 0.5193], ["O", 0.7107, 0.889, 0.89], ["Si", 0.8916, 0.8814, 0.7083], ["O", 0.6328, 0.0062, 0.6285], ["O", 0.7293, 0.4806, 0.5548], ["Al", 0.8615, 0.4094, 0.5351], ["Al", 0.1754, 0.9619, 0.7103], ["O", 0.8081, 0.7832, 0.6812], ["O", 0.636, 0.3689, 0.7172], ["O", 0.2276, 0.8585, 0.5329], ["O", 0.7085, 0.0106, 0.9591], ["Al", 0.1917, 0.8568, 0.8116], ["O", 0.3564, 0.6821, 0.7337], ["Al", 0.8735, 0.6809, 0.6448], ["O", 0.1901, 0.5405, 0.8227], ["O", 0.5737, 0.2058, 0.9578], ["Al", 0.8134, 0.9227, 0.849], ["Al", 0.6199, 0.5302, 0.8557], ["O", 0.143, 0.9127, 0.8603], ["O", 0.7718, 0.6808, 0.5074], ["O", 0.4655, 0.9205, 0.7717], ["Al", 0.2571, 0.3977, 0.646], ["Al", 0.6815, 0.6726, 0.9337], ["Al", 0.3937, 0.2334, 0.7893], ["O", 0.5953, 0.6756, 0.5683], ["Al", 0.1901, 0.3647, 0.742], ["Si", 0.868, 0.9976, 0.5612], ["O", 0.9187, 0.9463, 0.8976], ["Al", 0.817, 0.9017, 0.9358], ["O", 0.901, 0.8264, 0.755], ["O", 0.2857, 0.0859, 0.5678], ["O", 0.3244, 0.3034, 0.6071], ["O", 0.7602, 0.5923, 0.7273], ["Al", 0.686, 0.5, 0.6909], ["O", 0.478, 0.2777, 0.6651], ["Al", 0.478, 0.3309, 0.6093], ["Si", 0.2849, 0.598, 0.6989], ["Al", 0.3354, 0.1708, 0.6842], ["Al", 0.6691, 0.5503, 0.6036], ["O", 0.3534, 0.6548, 0.5523], ["Al", 0.2391, 0.6402, 0.7816], ["O", 0.3113, 0.1533, 0.9085], ["O", 0.0944, 0.381, 0.861], ["O", 0.1065, 0.244, 0.5607], ["Al", 0.6649, 0.1404, 0.5979], ["O", 0.2233, 0.4262, 0.5459], ["Al", 0.0031, 0.2877, 0.8923], ["O", 0.1917, 0.9732, 0.7718], ["O", 0.7842, 0.8861, 0.5544], ["O", 0.4839, 0.042, 0.5164], ["O", 0.5405, 0.0432, 0.8987], ["O", 0.5992, 0.7639, 0.7503], ["O", 0.7093, 0.9653, 0.8051], ["O", 0.5587, 0.7742, 0.9383], ["O", 0.4061, 0.0597, 0.6481], ["Al", 0.7345, 0.2929, 0.8697], ["O", 0.7403, 0.1651, 0.8995], ["O", 0.2462, 0.3067, 0.6927], ["O", 0.6958, 0.2089, 0.6503], ["Al", 0.022, 0.0104, 0.8638], ["O", 0.0296, 0.9106, 0.6903], ["Al", 0.8072, 0.525, 0.7743], ["Al", 0.1685, 0.141, 0.9245], ["Al", 0.7348, 0.7435, 0.5566], ["O", 0.3783, 0.902, 0.8878], ["O", 0.8267, 0.7395, 0.9355], ["Al", 0.4842, 0.5775, 0.5534], ["Al", 0.8953, 0.41, 0.6425], ["O", 0.3447, 0.8653, 0.974], ["O", 0.9284, 0.3794, 0.5889], ["O", 0.183, 0.5177, 0.947], ["O", 0.5344, 0.8384, 0.6781], ["Al", 0.3912, 0.0621, 0.8764], ["O", 0.9113, 0.0297, 0.8241], ["Al", 0.0918, 0.6132, 0.6336], ["Al", 0.6604, 0.3414, 0.7797], ["O", 0.1769, 0.0002, 0.9495], ["O", 0.3864, 0.8741, 0.4832], ["O", 0.5249, 0.5016, 0.5063], ["Al", 0.3953, 0.7265, 0.8634], ["Al", 0.0155, 0.1775, 0.5219], ["Al", 0.4942, 0.9335, 0.6347], ["O", 0.8946, 0.2654, 0.5114], ["Si", 0.6021, 0.2522, 0.6892], ["O", 0.3779, 0.0974, 0.82], ["O", 0.7222, 0.2297, 0.8154], ["O", 0.9354, 0.5771, 0.8011], ["O", 0.3573, 0.251, 0.5094], ["Al", 0.2207, 0.5781, 0.5397], ["O", 0.8218, 0.3775, 0.7608], ["Al", 0.2657, 0.7797, 0.5804], ["Al", 0.6565, 0.7344, 0.6983], ["O", 0.88, 0.7791, 0.839], ["Al", 0.6876, 0.5381, 0.5013], ["O", 0.1111, 0.7411, 0.7855], ["O", 0.68, 0.4907, 0.8054], ["Al", 0.5543, 0.8827, 0.8942], ["Al", 0.6986, 0.0606, 0.6775], ["Al", 0.1408, 0.6425, 0.9211], ["Al", 0.2636, 0.2493, 0.5562], ["Al", 0.4581, 0.4272, 0.9038], ["Si", 0.6406, 0.1118, 0.9296], ["Al", 0.3477, 0.0149, 0.7675], ["O", 0.7848, 0.665, 0.602], ["O", 0.6116, 0.1327, 0.7172], ["O", 0.1215, 0.1441, 0.4803], ["O", 0.402, 0.8855, 0.5899], ["O", 0.0663, 0.2516, 0.9458], ["Al", 0.8008, 0.104, 0.7937], ["Al", 0.4434, 0.8196, 0.7265], ["Al", 0.5923, 0.8627, 0.7951], ["O", 0.3646, 0.1494, 0.7399], ["Al", 0.2383, 0.3951, 0.8393], ["O", 0.5189, 0.4742, 0.5968], ["Al", 0.2724, 0.023, 0.6203], ["O", 0.0003, 0.7485, 0.6288], ["Si", 0.9212, 0.2932, 0.7359], ["O", 0.2197, 0.5225, 0.7395], ["O", 0.3122, 0.7512, 0.8148], ["O", 0.5136, 0.3183, 0.7877], ["Al", 0.0773, 0.4, 0.5697], ["O", 0.8741, 0.3534, 0.8751], ["O", 0.4787, 0.5812, 0.8758], ["O", 0.8861, 0.9033, 0.9881], ["O", 0.7924, 0.4352, 0.4811], ["O", 0.7275, 0.6169, 0.8809], ["O", 0.9561, 0.9847, 0.6022], ["O", 0.6585, 0.5635, 0.9696], ["O", 0.1956, 0.887, 0.6196], ["O", 0.2691, 0.7146, 0.9], ["O", 0.1284, 0.4534, 0.6237], ["O", 0.1691, 0.6347, 0.4898], ["O", 0.0712, 0.1483, 0.8782], ["Al", 0.0448, 0.8912, 0.6298], ["O", 0.6384, 0.6098, 0.4506], ["O", 0.2638, 0.3207, 0.7899], ["O", 0.3196, 0.91, 0.7131], ["Al", 0.2427, 0.8622, 0.9246], ["O", 0.6156, 0.6161, 0.6645], ["O", 0.6316, 0.2167, 0.4905], ["Al", 0.9586, 0.7343, 0.7927], ["O", 0.7422, 0.4469, 0.6423], ["O", 0.9517, 0.5528, 0.6573], ["Al", 0.3576, 0.958, 0.5356], ["O", 0.1023, 0.7705, 0.9503], ["O", 0.9146, 0.3115, 0.6846], ["O", 0.8827, 0.1642, 0.7519], ["O", 0.6091, 0.3912, 0.8832], ["O", 0.5455, 0.2222, 0.5762], ["Al", 0.8711, 0.6835, 0.8846], ["O", 0.4161, 0.4053, 0.961], ["O", 0.8124, 0.9945, 0.7022], ["O", 0.5382, 0.7977, 0.8448], ["O", 0.0131, 0.6134, 0.8847], ["O", 0.3563, 0.3704, 0.87], ["Al", 0.5074, 0.1958, 0.5187], ["O", 0.1614, 0.6576, 0.5844]]}, "structure_after_r2scan": {"lattice_angstrom": [[11.336, 0.0, 0.0], [0.0, 11.336, 0.0], [0.0, 0.0, 30.968]], "sites_fractional": [["Ga", 0.0076, 0.0189, 0.453], ["Ga", 0.2448, 0.2224, 0.4573], ["Ga", 0.0327, 0.5227, 0.4673], ["Ga", 0.2398, 0.771, 0.4738], ["Ga", 0.484, 0.9721, 0.458], ["Ga", 0.7513, 0.2664, 0.4651], ["Ga", 0.4977, 0.5107, 0.4423], ["Ga", 0.742, 0.7196, 0.4496], ["As", 0.1327, 0.3764, 0.4181], ["As", 0.3775, 0.1133, 0.411], ["As", 0.122, 0.8711, 0.4167], ["As", 0.3547, 0.6413, 0.4134], ["As", 0.6189, 0.3628, 0.4071], ["As", 0.8656, 0.1356, 0.4136], ["As", 0.6322, 0.8763, 0.4139], ["As", 0.8951, 0.6144, 0.4125], ["Ga", 0.0019, 0.2541, 0.3685], ["Ga", 0.2458, 0.9947, 0.3666], ["Ga", 0.0013, 0.7492, 0.3666], ["Ga", 0.2505, 0.5018, 0.3676], ["Ga", 0.4959, 0.245, 0.3641], ["Ga", 0.7518, 0.0042, 0.3667], ["Ga", 0.498, 0.748, 0.368], ["Ga", 0.7474, 0.4951, 0.3674], ["As", 0.125, 0.125, 0.3203], ["As", 0.375, 0.375, 0.3203], ["As", 0.125, 0.625, 0.3203], ["As", 0.375, 0.875, 0.3203], ["As", 0.625, 0.125, 0.3203], ["As", 0.875, 0.375, 0.3203], ["As", 0.625, 0.625, 0.3203], ["As", 0.875, 0.875, 0.3203], ["Ga", 0.0, 0.0, 0.2746], ["Ga", 0.25, 0.25, 0.2746], ["Ga", 0.0, 0.5, 0.2746], ["Ga", 0.25, 0.75, 0.2746], ["Ga", 0.5, 0.0, 0.2746], ["Ga", 0.75, 0.25, 0.2746], ["Ga", 0.5, 0.5, 0.2746], ["Ga", 0.75, 0.75, 0.2746], ["As", 0.125, 0.375, 0.2288], ["As", 0.375, 0.125, 0.2288], ["As", 0.125, 0.875, 0.2288], ["As", 0.375, 0.625, 0.2288], ["As", 0.625, 0.375, 0.2288], ["As", 0.875, 0.125, 0.2288], ["As", 0.625, 0.875, 0.2288], ["As", 0.875, 0.625, 0.2288], ["Ga", 0.0, 0.25, 0.183], ["Ga", 0.25, 0.0, 0.183], ["Ga", 0.0, 0.75, 0.183], ["Ga", 0.25, 0.5, 0.183], ["Ga", 0.5, 0.25, 0.183], ["Ga", 0.75, 0.0, 0.183], ["Ga", 0.5, 0.75, 0.183], ["Ga", 0.75, 0.5, 0.183], ["As", 0.125, 0.125, 0.1373], ["As", 0.375, 0.375, 0.1373], ["As", 0.125, 0.625, 0.1373], ["As", 0.375, 0.875, 0.1373], ["As", 0.625, 0.125, 0.1373], ["As", 0.875, 0.375, 0.1373], ["As", 0.625, 0.625, 0.1373], ["As", 0.875, 0.875, 0.1373], ["Ga", 0.9972, 0.0065, 0.0932], ["Ga", 0.2483, 0.2489, 0.0906], ["Ga", 0.0034, 0.5046, 0.0891], ["Ga", 0.2535, 0.7433, 0.0906], ["Ga", 0.4966, 0.0049, 0.0907], ["Ga", 0.7476, 0.2506, 0.0926], ["Ga", 0.4997, 0.5029, 0.0905], ["Ga", 0.7535, 0.7433, 0.0904], ["As", 0.1363, 0.3796, 0.0428], ["As", 0.3742, 0.1342, 0.0403], ["As", 0.1239, 0.8778, 0.0513], ["As", 0.3763, 0.6201, 0.0387], ["As", 0.6253, 0.3761, 0.0476], ["As", 0.8842, 0.1422, 0.0462], ["As", 0.6165, 0.869, 0.0469], ["As", 0.8836, 0.6302, 0.0407], ["Ga", 0.9831, 0.2944, 0.9976], ["Ga", 0.2559, 0.9817, 0.0047], ["Ga", 0.9979, 0.7855, 0.9985], ["Ga", 0.2748, 0.4754, 0.989], ["Ga", 0.4892, 0.2843, 0.9969], ["Ga", 0.7687, 0.9896, 0.0155], ["Ga", 0.4752, 0.7729, 0.9951], ["Ga", 0.7629, 0.482, 0.001], ["O", 0.1628, 0.6484, 0.6754], ["O", 0.7703, 0.0986, 0.5669], ["O", 0.9926, 0.4709, 0.5234], ["O", 0.3303, 0.4916, 0.666], ["O", 0.8685, 0.3843, 0.9747], ["Al", 0.0242, 0.498, 0.8426], ["O", 0.1946, 0.0565, 0.6706], ["O", 0.032, 0.3026, 0.7529], ["O", 0.944, 0.0175, 0.5178], ["O", 0.6951, 0.8794, 0.8888], ["Si", 0.8841, 0.863, 0.7072], ["O", 0.6184, 0.9855, 0.6267], ["O", 0.7176, 0.4687, 0.5536], ["Al", 0.8491, 0.3967, 0.5337], ["Al", 0.1773, 0.9269, 0.7037], ["O", 0.8001, 0.7601, 0.6828], ["O", 0.6309, 0.3462, 0.7163], ["O", 0.2196, 0.8431, 0.5312], ["O", 0.7001, 0.0009, 0.9584], ["Al", 0.1818, 0.8359, 0.8064], ["O", 0.3394, 0.6571, 0.7345], ["Al", 0.8603, 0.665, 0.6435], ["O", 0.1745, 0.5221, 0.823], ["O", 0.5696, 0.2005, 0.9574], ["Al", 0.7962, 0.908, 0.8471], ["Al", 0.6112, 0.517, 0.8557], ["O", 0.1209, 0.9053, 0.8493], ["O", 0.7611, 0.6685, 0.5071], ["O", 0.4431, 0.9008, 0.7673], ["Al", 0.2412, 0.3786, 0.6453], ["Al", 0.6701, 0.6642, 0.9332], ["Al", 0.3825, 0.227, 0.7905], ["O", 0.5809, 0.6612, 0.5666], ["Al", 0.1734, 0.3412, 0.7414], ["Si", 0.8522, 0.9844, 0.5589], ["O", 0.906, 0.9307, 0.8943], ["Al", 0.8066, 0.8929, 0.9343], ["O", 0.8921, 0.8154, 0.7551], ["O", 0.2751, 0.0691, 0.5672], ["O", 0.3117, 0.2871, 0.6065], ["O", 0.7434, 0.5743, 0.7275], ["Al", 0.6735, 0.4797, 0.6899], ["O", 0.4681, 0.265, 0.6648], ["Al", 0.4652, 0.3161, 0.6091], ["Si", 0.2645, 0.5774, 0.699], ["Al", 0.323, 0.1517, 0.6845], ["Al", 0.6541, 0.5356, 0.6026], ["O", 0.3413, 0.6418, 0.5496], ["Al", 0.2246, 0.617, 0.781], ["O", 0.2932, 0.1517, 0.9079], ["O", 0.0842, 0.3655, 0.8633], ["O", 0.0944, 0.229, 0.5595], ["Al", 0.6484, 0.1204, 0.5968], ["O", 0.2112, 0.4118, 0.5444], ["Al", 0.9885, 0.2742, 0.8934], ["O", 0.201, 0.9421, 0.7634], ["O", 0.7695, 0.8725, 0.5511], ["O", 0.4757, 0.0286, 0.517], ["O", 0.5292, 0.0369, 0.8996], ["O", 0.5811, 0.7408, 0.7517], ["O", 0.6873, 0.9489, 0.8032], ["O", 0.547, 0.765, 0.9381], ["O", 0.3992, 0.0478, 0.6478], ["Al", 0.7241, 0.2811, 0.8686], ["O", 0.7324, 0.1539, 0.8986], ["O", 0.232, 0.2864, 0.6917], ["O", 0.6831, 0.1868, 0.6492], ["Al", 0.0046, 0.9996, 0.8596], ["O", 0.0207, 0.8886, 0.688], ["Al", 0.7966, 0.5108, 0.7746], ["Al", 0.1523, 0.1272, 0.9248], ["Al", 0.7199, 0.7305, 0.556], ["O", 0.363, 0.9009, 0.8907], ["O", 0.8146, 0.7313, 0.9348], ["Al", 0.4709, 0.5629, 0.5515], ["Al", 0.8804, 0.3933, 0.6405], ["O", 0.3418, 0.8581, 0.9773], ["O", 0.9158, 0.3643, 0.5871], ["O", 0.1775, 0.5068, 0.945], ["O", 0.5355, 0.821, 0.6793], ["Al", 0.3783, 0.057, 0.8796], ["O", 0.8883, 0.0199, 0.822], ["Al", 0.0772, 0.5963, 0.6321], ["Al", 0.6498, 0.3287, 0.7786], ["O", 0.1723, 0.9882, 0.9501], ["O", 0.3763, 0.8674, 0.4812], ["O", 0.5155, 0.4914, 0.504], ["Al", 0.3835, 0.7048, 0.8624], ["Al", 0.0023, 0.1652, 0.5204], ["Al", 0.4803, 0.9139, 0.6375], ["O", 0.8814, 0.2532, 0.5099], ["Si", 0.5912, 0.231, 0.6883], ["O", 0.3713, 0.0897, 0.8219], ["O", 0.7048, 0.2165, 0.815], ["O", 0.9245, 0.5622, 0.8015], ["O", 0.3454, 0.2354, 0.5094], ["Al", 0.2086, 0.5634, 0.5381], ["O", 0.813, 0.3643, 0.7612], ["Al", 0.2517, 0.7651, 0.5792], ["Al", 0.6483, 0.7108, 0.7008], ["O", 0.8644, 0.7643, 0.8374], ["Al", 0.6776, 0.5281, 0.5], ["O", 0.0995, 0.7203, 0.7817], ["O", 0.6696, 0.4763, 0.8054], ["Al", 0.538, 0.8747, 0.8947], ["Al", 0.6849, 0.0372, 0.6761], ["Al", 0.1332, 0.6336, 0.9208], ["Al", 0.2515, 0.2299, 0.5561], ["Al", 0.448, 0.4121, 0.9026], ["Si", 0.633, 0.1032, 0.9296], ["Al", 0.3407, 0.0103, 0.7727], ["O", 0.7667, 0.6529, 0.602], ["O", 0.5964, 0.1096, 0.7155], ["O", 0.1099, 0.1355, 0.4786], ["O", 0.3851, 0.8726, 0.5919], ["O", 0.0529, 0.2385, 0.9462], ["Al", 0.7755, 0.0885, 0.792], ["Al", 0.4278, 0.7949, 0.723], ["Al", 0.5697, 0.8456, 0.794], ["O", 0.3541, 0.1359, 0.7409], ["Al", 0.2253, 0.3784, 0.84], ["O", 0.5047, 0.4592, 0.5948], ["Al", 0.2676, 0.9998, 0.6193], ["O", 0.9853, 0.7313, 0.6253], ["Si", 0.9028, 0.2736, 0.7344], ["O", 0.1992, 0.4991, 0.7389], ["O", 0.298, 0.728, 0.8146], ["O", 0.5019, 0.3096, 0.7844], ["Al", 0.0654, 0.3851, 0.568], ["O", 0.8639, 0.3443, 0.8725], ["O", 0.4683, 0.5661, 0.8745], ["O", 0.8825, 0.8989, 0.9855], ["O", 0.7828, 0.4258, 0.4798], ["O", 0.7163, 0.6069, 0.8804], ["O", 0.9365, 0.9694, 0.6008], ["O", 0.6502, 0.5534, 0.9684], ["O", 0.1762, 0.8726, 0.616], ["O", 0.2641, 0.7057, 0.901], ["O", 0.114, 0.4361, 0.6224], ["O", 0.1579, 0.6229, 0.4885], ["O", 0.053, 0.1336, 0.8787], ["Al", 0.0271, 0.8754, 0.6271], ["O", 0.6311, 0.6023, 0.449], ["O", 0.2477, 0.304, 0.79], ["O", 0.3112, 0.8596, 0.6938], ["Al", 0.2439, 0.8487, 0.9299], ["O", 0.602, 0.5972, 0.665], ["O", 0.618, 0.2061, 0.4883], ["Al", 0.9482, 0.7201, 0.7923], ["O", 0.7269, 0.4293, 0.6405], ["O", 0.9362, 0.5359, 0.6551], ["Al", 0.3468, 0.945, 0.5345], ["O", 0.1001, 0.7613, 0.9508], ["O", 0.8984, 0.2989, 0.6836], ["O", 0.8475, 0.1488, 0.748], ["O", 0.5995, 0.3779, 0.8826], ["O", 0.5328, 0.2086, 0.5756], ["Al", 0.8603, 0.6739, 0.8844], ["O", 0.4084, 0.3955, 0.9594], ["O", 0.8043, 0.974, 0.6979], ["O", 0.5163, 0.7899, 0.8451], ["O", 0.0028, 0.6038, 0.8849], ["O", 0.3532, 0.3549, 0.8655], ["Al", 0.4967, 0.1831, 0.5182], ["O", 0.1515, 0.6407, 0.5838]]}, "definitions": "The barrier for holes is the channel's valence edge less the insulator's, and that for electrons is the insulator's conduction edge less the channel's. By our own rule, the glass's valence edge passes over one filled level for every 20 anions, which in oxides usually puts it 0.2 to 0.7 eV under the highest, and with nitrogen can put it further. Its conduction edge passes over up to as many empty levels that are spread over fewer than ten atoms.", "run_times": ["r²SCAN and HSE06 on the channel's crystal in our DFT code (8 atoms): 46 s on 16 vCPUs (Intel Xeon).", "melt, quench and vibrations of the glass with PET-MAD, 6 runs (125 atoms): 2,697 to 4,099 s each on 4 vCPUs (AMD EPYC).", "r²SCAN relaxation of the glass in our DFT code, 6 runs (125 atoms): 99 to 333 s each on 16 vCPUs (AMD EPYC, Intel Xeon).", "levels of the glass in our DFT code, once with HSE06 and twice with dielectric-dependent PBE0, 6 runs (125 atoms): 133 to 356 s each on 16 vCPUs (AMD EPYC, Intel Xeon).", "melt and quench of the insulator on the channel with PET-MAD, 10 runs (253 atoms): 707 to 1,583 s each on 16 vCPUs (Intel Xeon).", "r²SCAN relaxation of the stack in our DFT code, 10 runs (253 atoms): 194 to 697 s each on 16 vCPUs (Intel Xeon)."]}